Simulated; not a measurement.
{"formula": "CaTiN2", "space_group": "R-3m", "property": "refractive index and optical absorption", "method": {"name": "r²SCAN by independent particles, moved to HSE06's gap, without excitons, local fields, phonons or spin–orbit coupling", "program": "dft", "known_error": "In our tests on 54 crystals with direct gaps over 1.2 eV, it missed the refractive index measured below the gap by 3% on average, while Abbe numbers were about a quarter too high, and absorption near the edge was often only half the measured."}, "notes": ["Coordinates of k are in the reciprocal axes of the conventional cell."], "caution": "Some of these results are doubtful; see the notes after them.", "values": {"refractive_index_at_long_wavelengths": 3.09, "electronic_permittivity": 9.56, "refractive_index_at_589_nm": 4.1, "refractive_index_at_589_nm_by_polarisation": {"across c": 4.16, "along c": 3.98}, "birefringence_at_long_wavelengths": 0.292, "birefringence_at_589_nm": 0.177, "abbe_number": null, "onset_of_direct_absorption_at_1_per_μm_eV": 2.06, "onset_above_band_gap_eV": 1.21, "onset_of_direct_absorption_at_10_per_μm_eV": 2.18, "direct_absorption_at_589_nm_per_μm": 4.0, "efficiency_of_an_ideal_solar_cell_0.5_μm_thick_by_direct_absorption_percent": 6.4}, "structure": {"cell": {"a": 3.124, "c": 16.346}, "sites": [["Ca", "3a", 0, 0, 0], ["Ti", "3b", 0, 0, 0.5], ["N", "6c", 0, 0, 0.235]], "relaxed_in": "r²SCAN", "starting_structure": "a calculated one from the Alexandria database"}, "ground_state": {"method": "r²SCAN", "program": "dft", "energy_above_hull_meV_per_atom": 35, "magnetic_order": "none"}, "notes_on_the_results": {"notes": ["Every transition is moved up by 0.73 eV, which makes the least direct gap 2.06 eV, as in HSE06. The band gap in HSE06 is 0.85 eV, and without phonons nothing is absorbed between the two.", "The transition across r²SCAN's least direct gap, at the zone-boundary point k = (0, 0.5, 1), is allowed: its Kane energy 2|p|²/m is 1.47 eV, as a mean over polarisations (0.69 across c and 3.0 along c). Another strong transition lies only 0.07 eV higher, and isn't counted.", "The polarisations' onsets lie close together: their spread, from where one reaches 1 per μm to where all do, is 0.02 eV.", "Up to 9 eV, the mean ε₂, smoothed by 0.1 eV, has peaks of 13 at 3.0 eV and 10 at 7.4 eV.", "Light of 589 nm lies above the direct gap, so the index there is the real part of a complex one, which we haven't tested and which can change fast with the wavelength. The mean index rises by 0.3183 from 656 to 486 nm, for an Abbe number of 9.8, which doesn't count, since the crystal absorbs at or near those wavelengths.", "Sunlight (AM1.5G) offers 52.3 mA/cm² above the band gap of 0.85 eV, of which a film 500 nm thick on a mirror, with no reflection at its front, absorbs 13.2 by direct transitions. With only the radiative loss of a perfect absorber with that gap, a film's efficiency would be 6.4%. With so indirect a gap a real film also absorbs with a phonon's help, as silicon does, and could be far more efficient.", "The onsets share the error of HSE06's gap. In our tests on 27 semiconductors to which it gave under 1 eV, HSE06 missed the measured gap by 0.2 eV on average.", "The remaining notes are on the crystal's structure and ground state.", "The crystal lies 35 meV per atom above another structure of this formula, a measured one (COD 4002732) in space group Pmmn.", "In r²SCAN, a gap as narrow as this crystal's is often half the real one, or less."]}, "run_times": {"this_property": ["HSE06 single point, 2 runs (4 atoms, 432 k-points): 8 to 15 s each on 16 vCPUs (Intel Xeon).", "r²SCAN single point with independent-particle optics (4 atoms, 864 k-points, 38 bands, k·p interpolation between the k-points): 15 s on 4 vCPUs (Intel Xeon).", "r²SCAN single point with independent-particle optics (4 atoms, 864 k-points, 1 k-point for the optics, 16 empty bands): 5 s on 4 vCPUs (Intel Xeon).", "Together these used 7.5 vCPU-minutes."]}}